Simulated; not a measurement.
{"material": "amorphous Zn₀.₉Ge₀.₁O₁.₁ on GaN", "family": "amorphous insulators on GaN and silicon carbide", "design": {"channel": "GaN", "host": "Zn", "guest": "Ge", "share": 0.1, "nitrogen": 0}, "what": "one cell of amorphous Zn₀.₉Ge₀.₁O₁.₁", "formula": "Zn58Ge7O72", "method": "Quenched from the melt with the learned potential PET-MAD, which also gave the vibrations, and relaxed with its cell in r²SCAN (our DFT code). The gap with vibrations is from one snapshot, so its difference from the gap at rest is noisy. A gap is at Γ. It passes over one filled level for every 20 anions, and up to as many empty ones that are spread over fewer than ten atoms. The optical permittivity is from r²SCAN in VASP.", "check_against_measurements": {"summary": "Barriers for holes were compared with 18 photoemission values from three groups, mostly of simple oxides on GaN. A change of insulator within one group's values was 0.63 eV off, against 1.03 eV for predicting no change, but among the metal oxides alone it was hardly better than predicting no change. Barriers for electrons failed the same check (1.6 eV off, no better than no change), and oxynitrides, the interface's own dipole and the other properties are unchecked.", "properties": {"barrier for holes": {"bar": "missed, with an error in a change of 0.63 eV, where 0.5 was allowed and predicting no change gives 1.03", "least_change_taken_as_resolved": "0.65 eV"}}, "failed": {"barrier for electrons": "an error in a change of 1.63 eV, against a bar of 0.50 and 1.60 for predicting no change"}}, "known_limit": "Against 12 measured cases on GaN and SiC, ten of this method's conduction edges were within about 0.8 eV, as often high as low. MgO's was about 3 eV too low, and that of an oxide of Al and Ti 1.5 eV too high. So a change in the barrier for electrons between insulators was no better than predicting none.", "caveats": ["By our own rule, a cell is partly crystallised if its cations' strongest Bragg peak is over half a perfect crystal's. Glassy ones have 0.15 to 0.4 of it, and some lie between.", "The hybrid's gaps of these glasses can miss those of real films by about 2 eV either way. Silica's is 9.9 eV against a measured 8.9 (Afanas'ev and Stesmans, 2000), and MgO's barriers on GaN are 2.3 eV for holes and 0.1 for electrons, against a measured 1.2 and 2.8 (Supardan and colleagues, 2019)."], "quench_ps": 15.6, "partly_crystallised": false, "density_g_cm3": 4.889, "optical_permittivity_zz": 3.838, "gap_ev": {"r2scan": 1.466, "hse06": 2.692, "dielectric_dependent_pbe0": 3.52, "dielectric_dependent_pbe0_with_vibrations": 3.473}, "cations": {"Ge": {"anions_around": 4.0, "median_bond_angstrom": 1.758}, "Zn": {"anions_around": 3.897, "median_bond_angstrom": 1.968}}, "largest_force_left_ev_angstrom": 0.023, "structure_from_learned_potential": {"lattice_angstrom": [[12.35, 0.0, 0.0], [0.0, 12.35, 0.0], [0.0, 0.0, 12.35]], "sites_fractional": [["Ge", 0.8705, 0.9418, 0.1915], ["O", 0.67, 0.3992, 0.2615], ["O", 0.5896, 0.9339, 0.9926], ["Zn", 0.8402, 0.2138, 0.1649], ["O", 0.3748, 0.2912, 0.9254], ["O", 0.9699, 0.2849, 0.2355], ["O", 0.4769, 0.1225, 0.0188], ["O", 0.2729, 0.7081, 0.7018], ["Zn", 0.19, 0.515, 0.2185], ["Zn", 0.4014, 0.7193, 0.607], ["O", 0.4312, 0.2248, 0.203], ["O", 0.5087, 0.5111, 0.8769], ["O", 0.5745, 0.2476, 0.7989], ["O", 0.0337, 0.7673, 0.6865], ["Zn", 0.0154, 0.2902, 0.7977], ["O", 0.1927, 0.9879, 0.6735], ["O", 0.932, 0.8223, 0.1401], ["Ge", 0.1503, 0.206, 0.9494], ["Zn", 0.4941, 0.2492, 0.6617], ["O", 0.6645, 0.9961, 0.4133], ["O", 0.5711, 0.3602, 0.0383], ["O", 0.5111, 0.4052, 0.6237], ["Zn", 0.0015, 0.5593, 0.7898], ["Ge", 0.2225, 0.5817, 0.7334], ["Zn", 0.2521, 0.8679, 0.1408], ["Zn", 0.8176, 0.4554, 0.7334], ["Zn", 0.8922, 0.8094, 0.9912], ["Zn", 0.1631, 0.4712, 0.9786], ["O", 0.1655, 0.8724, 0.8912], ["Zn", 0.9911, 0.5549, 0.4023], ["Zn", 0.6903, 0.4363, 0.1101], ["O", 0.4488, 0.4113, 0.3862], ["Zn", 0.9612, 0.0323, 0.4411], ["O", 0.2529, 0.826, 0.4425], ["Zn", 0.5699, 0.2272, 0.1202], ["O", 0.3277, 0.4862, 0.7343], ["Zn", 0.9372, 0.4391, 0.1688], ["Zn", 0.4925, 0.5303, 0.7252], ["O", 0.0119, 0.1872, 0.9287], ["Ge", 0.4818, 0.9753, 0.6916], ["Zn", 0.6423, 0.0217, 0.266], ["O", 0.8709, 0.5946, 0.6867], ["Zn", 0.3879, 0.0789, 0.2831], ["Zn", 0.1965, 0.1355, 0.7121], ["Zn", 0.2483, 0.6742, 0.4073], ["Zn", 0.1728, 0.4222, 0.4104], ["Zn", 0.2982, 0.3412, 0.7948], ["O", 0.351, 0.1685, 0.4033], ["O", 0.7215, 0.7577, 0.5296], ["O", 0.9108, 0.68, 0.9093], ["Zn", 0.4327, 0.4236, 0.9876], ["Zn", 0.7946, 0.9663, 0.6658], ["Zn", 0.6597, 0.3975, 0.5688], ["O", 0.739, 0.4616, 0.8724], ["O", 0.4974, 0.993, 0.2038], ["O", 0.2497, 0.7258, 0.072], ["O", 0.112, 0.9956, 0.4364], ["Zn", 0.8991, 0.7387, 0.7607], ["O", 0.6598, 0.7143, 0.863], ["O", 0.5804, 0.6406, 0.3319], ["Zn", 0.6081, 0.3782, 0.8803], ["Zn", 0.5834, 0.3334, 0.3664], ["Zn", 0.6835, 0.8743, 0.8727], ["O", 0.3275, 0.6047, 0.2456], ["O", 0.2227, 0.1162, 0.8712], ["O", 0.3135, 0.5102, 0.0416], ["O", 0.4145, 0.0205, 0.809], ["Zn", 0.4468, 0.563, 0.3455], ["Zn", 0.8394, 0.3448, 0.9338], ["Zn", 0.3864, 0.4552, 0.5348], ["Zn", 0.7102, 0.0165, 0.0535], ["Zn", 0.6141, 0.6494, 0.1868], ["O", 0.9475, 0.7039, 0.4387], ["Zn", 0.7671, 0.8869, 0.4484], ["Zn", 0.5634, 0.6365, 0.9537], ["O", 0.8905, 0.9334, 0.5446], ["O", 0.8994, 0.172, 0.4449], ["O", 0.2707, 0.9739, 0.2561], ["Ge", 0.1818, 0.9129, 0.3496], ["O", 0.0876, 0.4575, 0.1137], ["O", 0.0865, 0.2409, 0.6747], ["O", 0.1628, 0.3391, 0.8887], ["O", 0.3711, 0.6115, 0.4869], ["O", 0.7901, 0.8413, 0.7472], ["O", 0.332, 0.2288, 0.6883], ["O", 0.6012, 0.9114, 0.7291], ["O", 0.3494, 0.9334, 0.0326], ["Zn", 0.1084, 0.3779, 0.6073], ["O", 0.1964, 0.2067, 0.0832], ["Zn", 0.3534, 0.2206, 0.0686], ["Zn", 0.8933, 0.0868, 0.9589], ["Zn", 0.3137, 0.2205, 0.5353], ["Zn", 0.6543, 0.7597, 0.6926], ["O", 0.2535, 0.37, 0.5295], ["O", 0.9454, 0.4187, 0.8348], ["Zn", 0.1139, 0.2949, 0.1814], ["O", 0.8178, 0.9447, 0.9524], ["O", 0.2197, 0.3634, 0.274], ["O", 0.7422, 0.1046, 0.6415], ["O", 0.5444, 0.6538, 0.6372], ["Ge", 0.3506, 0.6323, 0.1074], ["Zn", 0.7696, 0.6088, 0.9258], ["O", 0.9009, 0.9214, 0.3302], ["Zn", 0.7544, 0.4972, 0.3417], ["O", 0.1091, 0.5226, 0.6718], ["O", 0.6935, 0.1424, 0.1577], ["O", 0.8289, 0.3592, 0.0875], ["O", 0.9065, 0.0657, 0.1279], ["Zn", 0.9672, 0.2928, 0.3889], ["O", 0.7209, 0.5236, 0.4924], ["O", 0.1263, 0.8178, 0.2599], ["O", 0.4117, 0.8802, 0.6106], ["Ge", 0.4778, 0.9852, 0.0618], ["Zn", 0.8276, 0.6383, 0.5424], ["O", 0.6442, 0.2563, 0.4842], ["O", 0.6892, 0.591, 0.069], ["Zn", 0.9794, 0.8079, 0.5514], ["O", 0.5019, 0.0945, 0.6127], ["O", 0.4828, 0.6737, 0.0853], ["Zn", 0.979, 0.7752, 0.2956], ["O", 0.1435, 0.5725, 0.3609], ["Zn", 0.1277, 0.8687, 0.743], ["Zn", 0.3568, 0.3028, 0.3167], ["Zn", 0.2864, 0.9708, 0.8893], ["Zn", 0.6121, 0.6512, 0.4861], ["Zn", 0.806, 0.2214, 0.5508], ["Zn", 0.1835, 0.731, 0.9313], ["O", 0.8917, 0.5307, 0.2844], ["Zn", 0.4581, 0.1628, 0.866], ["Zn", 0.6264, 0.0986, 0.5181], ["O", 0.7706, 0.3282, 0.6613], ["O", 0.731, 0.9195, 0.1819], ["O", 0.0218, 0.4096, 0.4705], ["O", 0.1553, 0.5925, 0.8683], ["Zn", 0.7232, 0.1987, 0.7653], ["O", 0.7965, 0.1969, 0.8994], ["Zn", 0.2661, 0.9167, 0.5663]]}, "structure_after_r2scan": {"lattice_angstrom": [[12.683, -0.414, 0.167], [-0.414, 11.652, -0.048], [0.167, -0.048, 12.548]], "sites_fractional": [["Ge", 0.84, 0.9344, 0.2126], ["O", 0.7117, 0.3928, 0.2555], ["O", 0.5885, 0.9339, 0.0071], ["Zn", 0.81, 0.2401, 0.1835], ["O", 0.366, 0.2765, 0.931], ["O", 0.9598, 0.3048, 0.2303], ["O", 0.4646, 0.1163, 0.0291], ["O", 0.2822, 0.703, 0.6985], ["Zn", 0.1321, 0.6165, 0.2114], ["Zn", 0.4137, 0.7162, 0.6104], ["O", 0.4034, 0.2091, 0.2071], ["O", 0.5136, 0.5061, 0.8822], ["O", 0.5701, 0.2529, 0.8016], ["O", 0.0397, 0.7516, 0.6855], ["Zn", 0.0281, 0.3077, 0.7864], ["O", 0.2064, 0.9663, 0.645], ["O", 0.907, 0.8243, 0.1499], ["Ge", 0.1342, 0.1959, 0.9432], ["Zn", 0.4808, 0.249, 0.6733], ["O", 0.6534, 0.9845, 0.4142], ["O", 0.5672, 0.3655, 0.0518], ["O", 0.5129, 0.4017, 0.6146], ["Zn", 0.005, 0.5758, 0.7165], ["Ge", 0.2377, 0.5683, 0.7467], ["Zn", 0.2539, 0.8659, 0.1391], ["Zn", 0.8133, 0.4603, 0.7383], ["Zn", 0.8844, 0.8258, 0.0016], ["Zn", 0.1747, 0.4668, 0.9931], ["O", 0.1734, 0.853, 0.8774], ["Zn", 0.0107, 0.563, 0.4191], ["Zn", 0.6943, 0.4525, 0.1099], ["O", 0.4739, 0.4058, 0.3632], ["Zn", 0.956, 0.0268, 0.4408], ["O", 0.2637, 0.8224, 0.4231], ["Zn", 0.5472, 0.2244, 0.13], ["O", 0.337, 0.473, 0.7385], ["Zn", 0.9328, 0.4606, 0.1677], ["Zn", 0.4945, 0.519, 0.733], ["O", 0.9998, 0.1874, 0.9168], ["Ge", 0.4866, 0.9725, 0.6976], ["Zn", 0.6098, 0.003, 0.2755], ["O", 0.861, 0.6089, 0.6854], ["Zn", 0.3619, 0.0655, 0.2896], ["Zn", 0.1892, 0.1126, 0.7027], ["Zn", 0.2951, 0.6659, 0.3953], ["Zn", 0.1841, 0.4259, 0.3881], ["Zn", 0.2961, 0.3206, 0.7999], ["O", 0.3389, 0.0866, 0.4393], ["O", 0.7125, 0.7634, 0.5489], ["O", 0.9086, 0.7029, 0.9138], ["Zn", 0.4337, 0.4162, 0.9896], ["Zn", 0.8017, 0.9769, 0.6682], ["Zn", 0.6585, 0.3957, 0.561], ["O", 0.7443, 0.4684, 0.8788], ["O", 0.4702, 0.9705, 0.2087], ["O", 0.2402, 0.7022, 0.1012], ["O", 0.0795, 0.9372, 0.4396], ["Zn", 0.9072, 0.7613, 0.7688], ["O", 0.6583, 0.7183, 0.8641], ["O", 0.632, 0.6456, 0.3173], ["Zn", 0.6147, 0.3796, 0.8949], ["Zn", 0.6075, 0.3304, 0.3513], ["Zn", 0.6808, 0.8867, 0.8796], ["O", 0.366, 0.6101, 0.258], ["O", 0.2029, 0.1029, 0.864], ["O", 0.3211, 0.4919, 0.0607], ["O", 0.414, 0.0168, 0.811], ["Zn", 0.4944, 0.5713, 0.3254], ["Zn", 0.8521, 0.3615, 0.9278], ["Zn", 0.4093, 0.4514, 0.5166], ["Zn", 0.7066, 0.0264, 0.0758], ["Zn", 0.6593, 0.7237, 0.1803], ["O", 0.9475, 0.6996, 0.4591], ["Zn", 0.7612, 0.8911, 0.4617], ["Zn", 0.5624, 0.6433, 0.9631], ["O", 0.8922, 0.9323, 0.5542], ["O", 0.9072, 0.1733, 0.4458], ["O", 0.2304, 0.9678, 0.2507], ["Ge", 0.1629, 0.8761, 0.3475], ["O", 0.0879, 0.4847, 0.1216], ["O", 0.0951, 0.2322, 0.6742], ["O", 0.1623, 0.338, 0.8897], ["O", 0.4157, 0.616, 0.4745], ["O", 0.7972, 0.8604, 0.7645], ["O", 0.325, 0.2213, 0.6785], ["O", 0.5985, 0.9136, 0.7437], ["O", 0.3457, 0.915, 0.0241], ["Zn", 0.1317, 0.3636, 0.5892], ["O", 0.1735, 0.2023, 0.076], ["Zn", 0.3291, 0.2033, 0.0719], ["Zn", 0.8714, 0.0975, 0.9288], ["Zn", 0.3115, 0.2118, 0.524], ["Zn", 0.6589, 0.7601, 0.7052], ["O", 0.2707, 0.3675, 0.5028], ["O", 0.9494, 0.4329, 0.8129], ["Zn", 0.1057, 0.3121, 0.175], ["O", 0.8027, 0.9569, 0.97], ["O", 0.2116, 0.3213, 0.2789], ["O", 0.737, 0.107, 0.6325], ["O", 0.5439, 0.6502, 0.6491], ["Ge", 0.3595, 0.6248, 0.1201], ["Zn", 0.7695, 0.6264, 0.9258], ["O", 0.8731, 0.9017, 0.3432], ["Zn", 0.7558, 0.5368, 0.33], ["O", 0.1319, 0.5087, 0.6719], ["O", 0.6623, 0.1438, 0.1795], ["O", 0.8305, 0.3763, 0.0786], ["O", 0.8575, 0.0727, 0.1629], ["Zn", 0.9737, 0.2985, 0.3776], ["O", 0.7164, 0.5297, 0.4832], ["O", 0.0965, 0.775, 0.2615], ["O", 0.4216, 0.8807, 0.6051], ["Ge", 0.4706, 0.9704, 0.0664], ["Zn", 0.8213, 0.6496, 0.5448], ["O", 0.6581, 0.2543, 0.4684], ["O", 0.6878, 0.6145, 0.0707], ["Zn", 0.0054, 0.8263, 0.553], ["O", 0.5103, 0.0981, 0.6209], ["O", 0.4732, 0.6987, 0.0745], ["Zn", 0.9411, 0.7457, 0.2986], ["O", 0.1609, 0.5826, 0.3599], ["Zn", 0.1752, 0.8276, 0.7222], ["Zn", 0.357, 0.3338, 0.2917], ["Zn", 0.285, 0.9673, 0.8847], ["Zn", 0.6075, 0.648, 0.4976], ["Zn", 0.8067, 0.2271, 0.5409], ["Zn", 0.1982, 0.7257, 0.9506], ["O", 0.9069, 0.5722, 0.2822], ["Zn", 0.4647, 0.1597, 0.8798], ["Zn", 0.6223, 0.0953, 0.5166], ["O", 0.7647, 0.3369, 0.6511], ["O", 0.7022, 0.8882, 0.196], ["O", 0.0405, 0.4107, 0.4686], ["O", 0.1907, 0.5827, 0.8804], ["Zn", 0.7118, 0.2067, 0.7535], ["O", 0.7835, 0.2115, 0.8852], ["Zn", 0.3074, 0.9509, 0.5293]]}, "run_times": ["r²SCAN and HSE06 on the channel's crystal in our DFT code (4 atoms): 11 s on 16 vCPUs (Intel Xeon).", "melt, quench and vibrations of the glass with PET-MAD, 6 runs (137 atoms): 3,555 to 3,923 s each on 4 vCPUs (AMD EPYC).", "r²SCAN relaxation of the glass in our DFT code, 6 runs (137 atoms): 162 to 1,329 s each on 16 vCPUs (AMD EPYC, Intel Xeon).", "levels of the glass in our DFT code, once with HSE06 and twice with dielectric-dependent PBE0, 6 runs (137 atoms): 705 to 1,399 s each on 16 vCPUs (AMD EPYC, Intel Xeon).", "melt and quench of the insulator on the channel with PET-MAD, 10 runs (322 atoms): 790 to 1,720 s each on 16 vCPUs (AMD EPYC, Intel Xeon).", "r²SCAN relaxation of the stack in our DFT code, 10 runs (412 atoms): 434 to 1,582 s each on 16 vCPUs (Intel Xeon)."]}